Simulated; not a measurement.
{"formula": "Ba6SrCa2", "space_group": "Fmmm", "property": "plasma frequency and Fermi velocity", "method": {"name": "r²SCAN", "program": "The DFT code and BoltzTraP2 26.3.1", "known_error": "In our tests on 28 metals, its plasma frequencies missed the measured ones by 13% in the median and were mostly too high, most of all in the magnets Fe and FeSn, at 1.7 and 2.6 times the measured."}, "notes": ["BoltzTraP2 interpolated the bands from 1219 irreducible k-points. The sums over the Fermi surface are at 300 K, without spin–orbit coupling. The plasma frequency is Drude's, unscreened. All electrons are taken to have one mean free path λ, which isn't calculated. Correlations that make electrons heavier are left out.", "These are the figures of the magnetic order that is given, and can change much with that order."], "caution": "The crystal's structure or ground state is in some doubt; see the notes after the results.", "values": {"plasma_frequency_eV": 1.74, "rms_fermi_velocity_1e5_m_per_s": 3.09, "resistivity_times_mean_free_path_1e-16_ohm_m2": 53.6, "lowest_plasma_frequency_eV": 1.5, "highest_plasma_frequency_eV": 2.12, "resistivity_times_mean_free_path_along_best_axis_1e-16_ohm_m2": 36.9, "resistivity_times_mean_free_path_along_worst_axis_1e-16_ohm_m2": 72.9}, "structure": {"cell": {"a": 6.923, "b": 15.192, "c": 20.785}, "sites": [["Ba", "8h", 0, 0.3394, 0], ["Ba", "16m", 0, 0.1562, 0.1698], ["Sr", "4a", 0, 0, 0], ["Ca", "8i", 0, 0, 0.3377]], "relaxed_in": "r²SCAN", "starting_structure": "a calculated one from the Alexandria database"}, "ground_state": {"method": "r²SCAN", "program": "dft", "energy_above_hull_meV_per_atom": 23, "magnetic_order": "ferromagnetic", "kind_of_order_is_decided_in_this_method": false}, "notes_on_the_results": {"notes": ["The plasma frequency is 2.12 eV along b, 1.54 along a and 1.50 along c, with a root mean square of 1.74.", "The resistivity times λ is 36.9 × 10⁻¹⁶ Ω m² along b, 65.8 along a and 72.9 along c, with a harmonic mean of 53.6.", "The mean plasma frequency is 1.26 eV for the majority spin and 1.21 eV for the minority spin, which add in squares. In these sums the two spins have 0.38 and 0.36 states per eV and atom, with root-mean-square velocities of 3.12 and 3.05 × 10⁵ m/s. With one relaxation time, the current's spin polarisation is 4%, in favour of the majority spin.", "The remaining notes are on the crystal's structure and ground state.", "The magnetic order is undecided, since no order with opposed spins was tried. DFT often gives a metal weak moments that the real one lacks, so this one's may not be real."]}, "run_times": {"this_property": ["r²SCAN single point with band energies, 10 runs (9 atoms, 192 k-points, spin-polarised): from 45 s (bands at 37 k-points) to 1.7 min (bands at 610 k-points) on 16 vCPUs (AMD EPYC), summing to 12 min.", "BoltzTraP2, band interpolation and Boltzmann transport, 5 runs (9 atoms): from 3 s (23 bands, 37 irreducible k-points) to 15 s (24 bands, 1,219 irreducible k-points) on 4 vCPUs (AMD EPYC), summing to 30 s.", "Together these used 3.2 vCPU-hours."]}}